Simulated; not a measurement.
{"formula": "Mg2Ir3Ge", "space_group": "R-3m", "property": "optical response and colour of a metal", "method": {"name": "r²SCAN", "program": "dft", "known_error": "In our tests on 21 metals, its reflectance near 633 nm missed the measured one by 4 percentage points in the median, but by 19 to 28 in copper, TiN and AuAl₂, and in an earlier test by 38 in VN."}, "notes": ["The spectrum is that of independent particles, without local fields or spin–orbit coupling. The free electrons' damping isn't calculated, but taken as 0.1 eV. The transitions between bands are smeared by 0.1 eV, and their lifetimes, which would smooth peaks and dips, are left out.", "A reflectance is a flat surface's at normal incidence, and the colour is that of its mirror reflection in daylight. They and ε are means over polarisations. The film is free-standing and has that mean ε, and the sunlight is AM1.5G. The sphere is far smaller than the wavelength, and a value for a range is a mean over photon energy.", "The lowest plasmon is taken as the first energy at which ε₁ rises through zero with an ε₂ under 2, or under 5 if that zero is sharp. The strongest peak of energy loss can lie far higher. Over 8 eV ε₁ often grazes zero, so the plasmon can be many eV wide, and another zero could have counted. Its energy hasn't been tested against measurement."], "structure": {"cell": {"a": 5.374, "c": 11.55}, "sites": [["Mg", "6c", 0, 0, 0.3755], ["Ir", "9d", 0.5, 0, 0.5], ["Ge", "3a", 0, 0, 0]], "relaxed_in": "r²SCAN", "starting_structure": "a calculated one from the Alexandria database"}, "values": {"unscreened_plasma_energy_of_free_electrons_eV": 3.63, "least_unscreened_plasma_energy_over_polarisations_eV": 2.98, "polarisation_of_plasmon_and_onset": "along c", "lowest_plasmon_eV": 19.39, "interband_onset_eV": null, "reflectance_percent": {"450 nm": 60, "550 nm": 60, "633 nm": 59, "650 nm": 59}, "permittivity_at_633_nm": {"ε1": -2.0, "ε2": 25}, "interband_ε2": {"0.5 eV": 89, "0.75 eV": 56, "1 eV": 39, "1.25 eV": 33, "1.5 eV": 31, "2 eV": 25, "3 eV": 13, "5 eV": 5.3}, "plasmonic_quality_−ε1/ε2_at_633_nm": 0.08, "colour_CIELAB": {"L*": 82, "a*": 0, "b*": 0, "C*": 1}, "sunlight_absorbed_by_an_opaque_piece_percent": 38, "daylight_through_a_10_nm_film_percent": 18, "width_of_hyperbolic_range_eV": 0.0, "absorption_of_a_small_sphere_in_water_um2_per_um3": {"400 to 700 nm": 15, "700 to 1350 nm": 4.4}, "mean_interband_ε2_from_800_to_2500_nm": 46}, "ground_state": {"method": "r²SCAN", "program": "dft", "energy_above_hull_meV_per_atom": 75, "magnetic_order": "none"}, "notes_on_the_results": {"notes": ["The free electrons' plasma energy is 3.63 eV (3.0 across c and 4.6 along c). The plasmon is given for light polarised along c, where the crystal conducts best. That polarisation's ε₁ first rises through zero at 1.28 eV, but with an ε₂ of 29 that is too damped to count as a plasmon. The lowest zero that is sharp, or has little loss, is the plasmon at 19.39 eV.", "Up to 8 eV, the mean ε₂ of the transitions between bands has a local peak of 7.3 at 6.1 eV. For light polarised along c, the ε₂ of the transitions between bands is already over 1 at 0.3 eV, the lowest energy that is looked at, so no onset is given. A clear window, in which it stays under 1 just above the plasmon, is looked for only where the plasmon lies under 5 eV.", "At 633 nm, by axis, ε is −3.9 + 21i across c and 1.6 + 31i along c.", "Between 0.5 and 5 eV, a small sphere of it in water absorbs with its most prominent peak at 4.04 eV, where its cross-section for each volume is 63 μm² per μm³ and ε is −3.9 + 6.2i for the polarisation that absorbs most. The sphere's plasmon needs ε₁ near −3.5 and a small ε₂.", "From 4.12 eV to 6.25 eV, ε₁ is negative for one polarisation and positive for another, and that is the widest of several such stretches. But to count as hyperbolic it has to be larger in size than ε₂ in both, and no such range is 0.05 eV wide. Within that stretch it comes nearest at 5.17 eV, where ε is 1.9 + 5.3i across c and −1.8 + 4.7i along c.", "The remaining notes are on the crystal's structure and ground state.", "The crystal lies 75 meV per atom above another structure of this formula, one from our own calculations in space group P-3m1."]}, "run_times": {"this_property": ["r²SCAN single point with independent-particle optics (6 atoms, 676 k-points, 338-point k-mesh for the optics, 89 bands, k·p interpolation between the k-points): 32 s on 4 vCPUs (AMD EPYC)."]}}